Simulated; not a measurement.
{"formula": "YMnCl6", "space_group": "C2", "property": "magnetic ground state among collinear orders", "method": {"name": "r²SCAN+U+rVV10 (U = 1.7 eV on Mn)", "program": "dft", "known_error": "On oxides and halides with a U in our tests, it told rightly whether a magnet has a net moment or is an antiferromagnet in 158 of 184, missed measured ordered moments by 0.3 μB on average, and gave an order to 10 of 11 that really have none. Its competing phases and elements may have used any of our builds. Put on one zero, their energies agreed within 0.13 meV per atom in nine of ten, but about one magnetic run in fifty ended in another state."}, "notes": ["The moments are spins alone, and a site's is that within a sphere whose radius is about 0.4 of its atom's shortest bond.", "A label such as Cl1 counts that element's sites, in the structure's order.", "In our tests on five chlorides and bromides, the gap in r²SCAN with a U was up to 1.5 eV too narrow."], "caution": "Some of these results are doubtful; see the notes after them.", "values": {"magnetic_order": "ferromagnetic", "kind_of_order_is_decided_in_this_method": false, "net_moment_μB_per_formula_unit": 4.0, "magnetisation_T": 0.22, "site_moments_μB": {"Mn": 3.78, "Cl1": -0.06}, "list_of_orders": [{"order": "parallel spins", "energy_meV_per_magnetic_atom": 0}, {"order": "spins opposed in all of the Mn–Mn pairs at 6.10 Å, none at 6.32 Å and all at 6.52 Å", "energy_meV_per_magnetic_atom": 0.4}, {"order": "spins opposed in none of the Mn–Mn pairs at 6.10 Å, all at 6.32 Å and half at 6.52 Å", "energy_meV_per_magnetic_atom": 1.0}, {"order": "spins opposed in none of the Mn–Mn pairs at 6.10 Å, none at 6.32 Å and all at 6.52 Å", "energy_meV_per_magnetic_atom": 1.8}]}, "structure": {"cell": {"a": 6.322, "b": 11.404, "c": 6.097, "beta": 108.21}, "sites": [["Y", "2a", 0, 0, 0], ["Mn", "2a", 0, 0.3239, 0], ["Cl", "4c", 0.2275, 0.326, 0.7728], ["Cl", "4c", 0.2283, 0.169, 0.2505], ["Cl", "4c", 0.2362, 0.4729, 0.2521]], "relaxed_in": "r²SCAN+U+rVV10 (U = 1.7 eV on Mn)", "starting_structure": "a calculated one from the Open Quantum Materials Database"}, "ground_state": {"method": "r²SCAN+U+rVV10", "program": "dft", "energy_above_hull_meV_per_atom": 41}, "notes_on_the_results": {"notes": ["By their coarse meshes of k-points, the list's energies can be several meV off.", "The magnetic order is undecided, since the lowest states are too close to rank with confidence. One of them has opposed spins and no net moment, and the values are for another.", "This is the lowest state found from six collinear starts. The list's distances and energies, per Mn, are from rougher runs with fewer k-points, on the structure relaxed from parallel spins. With the full k-points, and relaxed only where that promised a gain, the best other state lies 0.4 meV per Mn higher. The gap depends on the order: in r²SCAN+U+rVV10 and on the same k-points, another state, with opposed spins and no net moment, has a gap that is 0.13 eV wider. In the rougher runs, an opposed order at +1.9 meV per Mn has a gap in r²SCAN+U+rVV10 that is 0.25 eV wider than parallel spins'. The list leaves out further states, from +1.9 up.", "The electrons with a U may settle in several states, and this is the lowest that a search found in this cell."]}}